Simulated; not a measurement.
{"formula": "TaRh2Zn", "space_group": "I4/mmm", "property": "relaxed structure and formation energy", "method": {"name": "r²SCAN", "program": "dft", "known_error": "On alloys and other crystals with few anions or none in our tests, it missed measured formation enthalpies by 0.05 eV per atom and volumes by 1.5% on average. Its competing phases and elements may have used any of our builds. Put on one zero, their energies agreed within 0.13 meV per atom in nine of ten, but about one magnetic run in fifty ended in another state."}, "notes": ["The values with spin–orbit coupling rest on a further run, with no atom moved. All the others leave it out.", "The hull is built from a list of measured and predicted phases of these elements, in the same method. Most of those were relaxed by a learned potential and then loosely by DFT, which in a few left the potential's cell as it was.", "In our tests the cohesive energies of 22 transition metals missed by 0.4 eV per atom on average, and a compound carries its elements' errors in proportion.", "The states at the Fermi level are averaged over about 0.1 eV.", "The formation energy is relative to bcc Ta, fcc Rh and hcp Zn."], "values": {"formation_energy_eV_per_atom": -0.605, "energy_above_hull_meV_per_atom": 48, "cohesive_energy_eV_per_atom": 5.68, "band_gap_eV": 0.0, "states_at_fermi_level_per_eV_per_atom": 0.68, "unenhanced_sommerfeld_coefficient_mJ_per_K2_per_mol_of_atoms": 1.61, "density_g_per_cm3": 12.87, "volume_Å3_per_atom": 14.59, "magnetic_order": "none", "formation_energy_with_spin_orbit_eV_per_atom": -0.61, "band_gap_with_spin_orbit_eV": 0.0, "states_at_fermi_level_with_spin_orbit_per_eV_per_atom": 0.67, "dimensions_of_bonding": 3, "is_polar": false, "nearest_neighbours_Å": {"Rh–Zn": 2.67, "Ta–Rh": 2.67}, "neighbours": {"Ta": "8 Rh at 2.67 Å and 6 Zn (2 at 2.97 and 4 at 3.13 Å)", "Rh": "4 Ta at 2.67 Å, 4 Zn at 2.67 Å and 6 Rh (2 at 2.97 and 4 at 3.13 Å)", "Zn": "8 Rh at 2.67 Å and 6 Ta (2 at 2.97 and 4 at 3.13 Å)"}, "lowest_mixture_of_other_formulas": [{"formula": "TaRh3Zn2", "space_group": "Cmmm", "share_of_atoms": 0.75, "formation_energy_eV_per_atom": -0.635, "structure_is_from": "Alexandria"}, {"formula": "TaRh2", "space_group": "I4_1/amd", "share_of_atoms": 0.15, "formation_energy_eV_per_atom": -0.633, "structure_is_from": "our own calculations"}, {"formula": "Ta3Rh", "space_group": "Pm-3n", "share_of_atoms": 0.1, "formation_energy_eV_per_atom": -0.364, "structure_is_by_analogy": true}], "energy_above_that_mixture_meV_per_atom": 2}, "structure": {"cell": {"a": 4.431, "c": 5.942}, "sites": [["Ta", "2a", 0, 0, 0], ["Rh", "4d", 0, 0.5, 0.25], ["Zn", "2b", 0, 0, 0.5]], "relaxed_in": "r²SCAN", "before_relaxation": {"source": "a calculated one from the Alexandria database", "space_group": "Pmmn", "origin_choice": 2, "cell": {"a": 4.504, "b": 5.821, "c": 4.559}, "sites": [["Ta", "2a", 0.25, 0.25, 0.2027], ["Rh", "4e", 0.25, 0.0021, 0.7075], ["Zn", "2b", 0.25, 0.75, 0.2121]]}}, "notes_on_the_results": {"notes": ["DFT reaches this structure both by itself and after a learned potential has taken the relaxation's first steps. No distortion of lower symmetry was looked for, except any that an order of spins or orbitals brings, so the crystal may be unstable against one.", "The crystal's relaxation began in space group Pmmn with 8 atoms in the primitive cell, and ended within 0.03 Å of the higher symmetry of space group I4/mmm.", "The crystal lies 48 meV per atom above another structure of this formula, one from OQMD in space group I4/mmm too, with much the same sites. That structure has a formation energy of −0.652 eV per atom and 14.5 Å³ per atom, and is listed with 4 atoms in its primitive cell. On its own mesh of k-points, that structure's gap is zero in r²SCAN.", "No lower state came from starting with parallel or opposed spins."]}, "run_times": {"relaxation_and_ground_state": ["The learned potential PET-MAD, first guess at the structure, which DFT may not use (8 atoms): 13 s on 4 vCPUs (AMD EPYC).", "r²SCAN single point, 20 runs: from 6 s (4 atoms, 8×8×8 k-mesh, light settings) to 27 s (8 atoms, 280 k-points, spin-polarised, light settings) on 4 vCPUs (Intel Xeon), summing to 4.7 min.", "r²SCAN single point, 2 runs (16 atoms, 128 k-points, spin-polarised, light settings): 16 s each on 16 vCPUs (Intel Xeon).", "r²SCAN relaxation, 4 runs: from 11 s (8 atoms, 350 k-points, 7 steps) to 23 s (8 atoms, 768 k-points, 5 steps) on 16 vCPUs (Intel Xeon), summing to 59 s.", "r²SCAN relaxation, 2 runs: 12 s (4 atoms, 9×9×9 k-mesh, 4 steps) and 16 s (8 atoms, 120 k-points, 6 steps) on 4 vCPUs (Intel Xeon).", "r²SCAN single point with band energies (4 atoms, 9×9×9 k-mesh, bands at 307 k-points): 11 s on 4 vCPUs (Intel Xeon).", "r²SCAN single point with density of states (4 atoms, 13×13×13 k-mesh): 15 s on 4 vCPUs (Intel Xeon).", "r²SCAN+SOC single point with density of states (4 atoms, 13×13×13 k-mesh): 15 s on 16 vCPUs (Intel Xeon).", "Together these used 51 vCPU-minutes."]}}